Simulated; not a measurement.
{"formula": "AsP3", "space_group": "Cm", "property": "Pockels effect", "method": {"name": "r²SCAN perturbation theory for χ⁽²⁾, the Raman tensors and the Born charges, and r²SCAN+rVV10 finite displacements for the vibrations at Γ, in a clamped cell at 0 K and at low optical frequency", "program": "The DFT code, with our own scripts for combining those by Veithen, Gonze and Ghosez's formula", "known_error": "The error of these figures isn't known, since our tests against measurement counted no such run."}, "notes": ["A direction in square brackets is a lattice vector's."], "caution": "Some of these results are doubtful; see the notes after them.", "structure": {"cell": {"a": 10.968, "b": 3.35, "c": 5.804, "beta": 121.92}, "sites": [["As", "2a", 0, 0, 0], ["P", "2a", 0.1423, 0, 0.8021], ["P", "2a", 0.5143, 0, 0.5098], ["P", "2a", 0.6437, 0, 0.3128]], "relaxed_in": "r²SCAN+rVV10", "starting_structure": "a calculated one from the Alexandria database"}, "values": {"largest_r_pm_per_V": null, "largest_n3r_pm_per_V": null, "largest_n3r_over_the_permittivity_along_the_field_pm_per_V": null}, "ground_state": {"method": "r²SCAN+rVV10", "program": "dft", "energy_above_hull_meV_per_atom": 61, "magnetic_order": "none"}, "notes_on_the_results": {"notes": ["This run failed a check, so its figures are only in these notes, as calculated, and aren't given as values. In r²SCAN+rVV10 the gap is only 0.14 eV, under our limit of 0.3 eV, below which a response of third order may be far off. In r²SCAN+rVV10 the least direct gap is only 0.33 eV, under our limit of 0.7 eV, below which a response of third order depends strongly on the gap, and may not be converged.", "The electrons' response keeps r²SCAN's own gap, which is about 0.3 eV on its k-mesh, though a mesh can miss the band edges. The cell is clamped, as above its acoustic resonances, so the part that a piezoelectric strain adds is left out.", "r in pm/V, with its electrons' and its ions' parts in brackets, and x along a, y along b and z normal to both: r₁₁ = +4.56 (+4.28, +0.28), r₅₁ = +2.80 (+2.74, +0.06), r₁₃ = +2.78 (+2.85, −0.06), r₃₁ = +1.93 (+1.78, +0.15), r₅₃ = +1.88 (+1.88, 0.00), r₃₃ = +1.14 (+1.28, −0.14), and the other independent entries are smaller.", "The largest coefficient for any polarisation of the light and direction of the field is 7.49 pm/V, for light polarised along [101] and a field along [101]. The clamped permittivity along that field is 5.77.", "Of that coefficient, taken as positive, the electrons give +7.29 pm/V and the ions +0.20. The ions' largest parts come from the vibrations at 393 cm⁻¹ (+0.14 pm/V, with its kinetic energy 82% on P and 18% on As), 163 cm⁻¹ (+0.08 pm/V, with 69% on P and 31% on As) and 115 cm⁻¹ (−0.04 pm/V, with 72% on P and 28% on As).", "The electrons' refractive index n at low frequency is 2.398 for light polarised at θ = 58° from z and φ = 0° from x; 3.323 along c; 3.327 along b (x lies along a, and z is normal to a and b). A field E changes the refractive index n by −n³rE/2.", "The product n³r reaches 103 pm/V, for about the same light and field as r.", "The ratio of n³r to the clamped permittivity along the field reaches 17.9 pm/V, for about the same light and field as r.", "The remaining notes are on the crystal's structure and ground state.", "In r²SCAN+rVV10, a gap as narrow as this crystal's is often half the real one, or less."]}, "run_times": {"this_property": ["r²SCAN DFPT Raman tensors and χ⁽²⁾ with their ground state (4 atoms, 196 k-points, 1,352-point k-mesh for the density and further k-points of its own for the field's response): 4.0 min on 16 vCPUs (AMD EPYC).", "r²SCAN+rVV10 finite-difference Γ-point phonons with their ground state (4 atoms, 432 k-points): 37 s on 16 vCPUs (AMD EPYC).", "r²SCAN DFPT permittivity and Born charges with their ground state (4 atoms, 432 k-points, further k-points of its own for the field's response): 38 s on 16 vCPUs (AMD EPYC).", "Together these used 84 vCPU-minutes."]}}